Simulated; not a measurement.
{"formula": "Na3TlO2", "space_group": "Pnma", "property": "Bader charges", "method": {"name": "r²SCAN, with Bader's analysis of the density", "program": "our DFT code", "known_error": "In our tests on over 100 crystals, our DFT code's and VASP's mean charges of an element differed by 0.01 e in the median, and by about 0.3 e at most, in perchlorates, where our DFT code's match a calculation with all the electrons."}, "notes": ["Sites are numbered by element in the order of the structure's list, and are given only where an element's atoms differ by 0.05 e or more.", "A Bader charge is not an oxidation state: in a salt it's usually smaller, and in an alloy it also counts how the atoms share the space.", "Our own script averages the atoms' charges, and gives any maximum of the density on a bond between two like atoms of a non-metal or metalloid to those atoms.", "The values leave out spin–orbit coupling.", "The remaining notes are on the crystal's structure and ground state.", "The gap in r²SCAN is typically 20 to 30% too narrow, by our tests."], "structure": {"cell": {"a": 11.419, "b": 6.68, "c": 5.347}, "sites": [["Na", "4c", 0.0769, 0.25, 0.2528], ["Na", "8d", 0.1662, -0.0019, 0.7522], ["Tl", "4c", 0.4093, 0.25, 0.7401], ["O", "4a", 0, 0, 0], ["O", "4c", 0.2427, 0.25, 0.4916]], "relaxed_in": "r²SCAN", "starting_structure": "a measured one from the Crystallography Open Database"}, "values": {"mean_charges_e": {"Na": 0.84, "Tl": 0.34, "O": -1.42}, "charges_of_unlike_sites_e": {"O1": -1.38, "O2": -1.47}, "mean_basin_volumes_Å3": {"Na": 9.6, "Tl": 34.2, "O": 19.5}}, "ground_state": {"method": "r²SCAN", "program": "our DFT code", "energy_above_hull_meV_per_atom": 0, "magnetic_order": "none"}, "run_times": {"this_property": ["Our DFT code, r²SCAN single point with Bader charges (24 atoms, 108 k-points): 11 s on 16 vCPUs (AMD EPYC)."]}}